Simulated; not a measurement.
{"material": "amorphous Si₅₁B₃₄Y₁₅ oxynitride with 51% N", "family": "silicate glasses and oxynitrides", "design": {"base": "Si", "second": "B", "second_percent": 34, "third": "Y", "third_percent": 15, "fourth": null, "fourth_percent": 0, "nitrogen": 51}, "nominal_atomic_percent": {"B": 14.18, "N": 29.74, "O": 28.57, "Si": 21.26, "Y": 6.25}, "method": "One cell of this glass, which learned potentials quenched from the melt and DFT then relaxed. One cell's values scatter about the glass's. Springs kept the hot anions from pairing. So fast a quench leaves more disorder than a real glass has, and the composition may really crystallise or unmix. VASP then calculated the cells in r²SCAN+rVV10 at one k-point, without spin. A cell counts as relaxed if no force is over 0.15 eV/Å. A learned potential proposes how the ions follow a strain or a field, and directions in which it slides are pinned. That can leave one cell's modulus a fifth too high. The moduli are Voigt's averages, an upper bound. Neighbours are counted within 1.32 times the cation's usual distance to its three nearest anions, and their means are over the cations. The mean bond length averages each kind of bond's median. The formation energy is from the elements' crystals and molecules, whose runs had their own cutoff and k-meshes, with no correction. The electrons' responses are plain r²SCAN's. The spectrum is of independent electrons on a finer mesh, with the empty bands raised by HSE06's shift. Tauc's line is fitted where α is 30,000 to 200,000 per cm, and no gap is given where it ends well below the cells' lowest transitions. The index is at 633 nm, from ε∞ in a finite field, with that spectrum's dispersion.", "check_against_measurements": {"summary": "Against measurements on dense films and bulk glasses of oxides and oxynitrides, this method's mean error, and its root-mean-square error in a change, were: density 1% low and 5% (45 cases); Young's modulus 18% low and 21% (29 cases); index 1% high and 3% (34 cases); dielectric constant κ 3% low and 37% (76 cases); Tauc gap 13% low and 23% (31 cases, and 1 with no value). Over amorphous materials of all sorts, they were 1% high and 2% for 50 bond lengths, and 1% high and 13% for 53 coordination numbers. No formation energy or thermal conductivity was compared.", "properties": {"density": {"bar": "met", "least_change_taken_as_resolved": "12%"}, "Young's modulus": {"bar": "missed, with an error in a change of 21% (23% among films), against a bar of 11% and 64% for predicting no change", "least_change_taken_as_resolved": "26%"}, "refractive index": {"bar": "missed, with an error in a change of 4.1% among films, against a bar of 3.5% and 19% for predicting no change", "least_change_taken_as_resolved": "7%"}, "dielectric constant κ": {"bar": "missed, with an error in a change of 37% (45% among films), against a bar of 15% and 90% for predicting no change", "least_change_taken_as_resolved": "45%"}, "Tauc gap": {"bar": "missed, with an error in a change of 23%, against a bar of 9% and 39% for predicting no change", "least_change_taken_as_resolved": "26%"}, "mean bond length": {"bar": "missed, with an error in a change of 2.7% among films, against a bar of 2% and 22% for predicting no change", "least_change_taken_as_resolved": "4%"}, "mean coordination number": {"bar": "missed, with an error in a change of 13% (15% among films), against a bar of 10% and 69% for predicting no change", "least_change_taken_as_resolved": "17%"}}}, "caution": "Some of these results are doubtful; see the notes after them.", "atoms_in_the_cell": {"B": 14, "N": 30, "O": 29, "Si": 22, "Y": 6}, "density_g_per_cm3": 3.057, "youngs_modulus_gpa": 118.035, "mean_coordination": 3.976, "mean_bond_length_angstrom": 1.783, "formation_energy_ev_per_atom": -1.973, "static_dielectric_constant": 8.238, "refractive_index": 1.844, "tauc_gap_ev": 4.596, "bulk_modulus_gpa": 85.295, "shear_modulus_gpa": 46.494, "electronic_dielectric_constant": 3.313, "hse06_gap_between_levels_at_gamma_ev": 4.523, "failures": [], "structure_from_the_learned_potential": {"cubic_cell_side_angstrom": 10.606, "positions_angstrom": {"B": [[8.465, 0.05, 0.35], [10.534, 3.519, 5.144], [0.886, 6.934, 0.446], [5.259, 7.125, 1.721], [7.793, 4.289, 10.513], [3.509, 4.348, 8.809], [2.102, 1.035, 9.012], [4.123, 4.711, 6.592], [0.73, 10.291, 4.418], [9.17, 4.678, 1.255], [0.737, 4.364, 2.701], [4.547, 9.793, 10.464], [1.914, 4.139, 6.83], [9.047, 9.377, 4.071]], "N": [[5.664, 10.334, 10.121], [3.003, 0.277, 8.353], [4.21, 8.663, 7.578], [9.082, 4.886, 10.455], [1.242, 1.723, 9.695], [5.795, 8.24, 2.535], [10.064, 4.863, 2.282], [6.663, 4.312, 9.579], [3.884, 4.859, 10.148], [2.973, 4.308, 5.8], [6.117, 6.172, 1.016], [8.652, 8.274, 3.174], [1.399, 7.894, 1.347], [5.565, 10.017, 4.837], [3.775, 7.998, 4.87], [7.793, 1.283, 0.366], [3.472, 9.023, 10.432], [3.841, 6.902, 1.593], [6.041, 2.023, 3.161], [0.512, 4.033, 6.458], [9.202, 2.988, 4.974], [8.563, 9.531, 5.417], [4.593, 3.938, 7.808], [7.73, 4.024, 1.389], [0.815, 3.826, 4.061], [3.491, 9.605, 2.553], [6.401, 7.628, 6.027], [0.165, 6.446, 8.107], [7.978, 9.296, 0.695], [2.202, 4.706, 2.421]], "O": [[10.373, 2.24, 1.474], [4.95, 4.134, 2.173], [6.855, 9.853, 7.408], [1.588, 5.82, 0.105], [9.161, 6.009, 5.932], [9.877, 0.058, 0.111], [1.686, 6.329, 4.471], [9.008, 4.779, 8.096], [1.432, 0.222, 1.381], [6.041, 1.771, 8.756], [4.694, 5.936, 6.491], [5.687, 6.714, 9.008], [6.934, 5.369, 3.589], [7.16, 3.33, 7.002], [9.961, 9.173, 7.679], [7.03, 1.341, 5.477], [8.278, 7.037, 8.833], [3.393, 1.813, 2.405], [2.269, 4.295, 8.192], [1.14, 8.883, 4.1], [5.143, 2.158, 0.546], [10.21, 7.157, 10.572], [7.393, 10.514, 3.037], [9.005, 1.142, 7.081], [9.995, 10.311, 3.575], [1.554, 8.579, 8.895], [1.696, 0.61, 3.956], [1.518, 7.984, 6.444], [0.409, 10.572, 5.769]], "Si": [[6.254, 1.289, 10.384], [4.852, 2.483, 2.125], [0.45, 1.241, 0.451], [6.128, 3.322, 8.294], [4.707, 7.609, 6.313], [4.634, 8.953, 3.712], [0.562, 8.039, 7.743], [2.523, 0.459, 2.601], [6.387, 0.738, 4.09], [5.497, 5.55, 10.104], [2.21, 4.79, 4.235], [9.642, 10.323, 6.549], [9.549, 6.121, 9.336], [6.428, 4.886, 2.163], [2.926, 5.456, 0.995], [3.029, 9.179, 8.685], [6.967, 9.176, 5.907], [2.964, 8.377, 1.39], [2.041, 7.839, 4.93], [8.229, 2.267, 6.145], [10.126, 5.278, 7.047], [7.356, 8.999, 2.266]], "Y": [[6.894, 8.549, 9.287], [7.196, 5.864, 7.251], [8.545, 2.198, 2.544], [4.95, 0.278, 7.239], [10.262, 9.048, 1.607], [8.905, 6.087, 3.837]]}}, "structure_relaxed_by_dft": {"cubic_cell_side_angstrom": 10.591, "positions_angstrom": {"B": [[8.453, 0.068, 0.334], [10.531, 3.497, 5.132], [0.882, 6.91, 0.453], [5.257, 7.105, 1.717], [7.805, 4.258, 10.491], [3.51, 4.353, 8.803], [2.107, 1.07, 9.021], [4.111, 4.698, 6.575], [0.714, 10.28, 4.403], [9.177, 4.643, 1.243], [0.741, 4.324, 2.682], [4.544, 9.781, 10.488], [1.915, 4.126, 6.81], [9.024, 9.383, 4.058]], "N": [[5.655, 10.323, 10.13], [2.996, 0.292, 8.364], [4.183, 8.673, 7.567], [9.112, 4.828, 10.427], [1.25, 1.779, 9.691], [5.788, 8.229, 2.524], [10.047, 4.85, 2.291], [6.669, 4.306, 9.567], [3.888, 4.848, 10.142], [2.982, 4.262, 5.774], [6.133, 6.166, 1.014], [8.642, 8.28, 3.162], [1.398, 7.874, 1.344], [5.569, 9.991, 4.818], [3.758, 7.992, 4.858], [7.777, 1.298, 0.358], [3.468, 9.011, 10.421], [3.842, 6.883, 1.588], [6.01, 2.031, 3.178], [0.518, 4.019, 6.444], [9.194, 2.976, 4.975], [8.545, 9.519, 5.408], [4.599, 3.952, 7.802], [7.722, 4.011, 1.387], [0.822, 3.78, 4.041], [3.49, 9.598, 2.544], [6.378, 7.63, 6.056], [0.15, 6.422, 8.108], [7.982, 9.296, 0.68], [2.209, 4.673, 2.407]], "O": [[10.374, 2.25, 1.492], [4.95, 4.148, 2.184], [6.823, 9.878, 7.388], [1.584, 5.794, 0.112], [9.162, 6.004, 5.923], [9.874, 0.083, 0.107], [1.685, 6.302, 4.456], [8.968, 4.751, 8.065], [1.441, 0.229, 1.366], [6.021, 1.769, 8.744], [4.651, 5.936, 6.475], [5.652, 6.711, 8.991], [6.952, 5.378, 3.592], [7.137, 3.309, 6.976], [9.936, 9.145, 7.674], [7.045, 1.326, 5.452], [8.245, 7.008, 8.848], [3.382, 1.826, 2.408], [2.273, 4.318, 8.169], [1.119, 8.859, 4.077], [5.125, 2.178, 0.547], [10.187, 7.139, 10.564], [7.392, 10.511, 3.016], [8.997, 1.138, 7.089], [9.979, 10.329, 3.567], [1.543, 8.564, 8.885], [1.699, 0.609, 3.953], [1.501, 7.947, 6.427], [0.406, 10.547, 5.764]], "Si": [[6.232, 1.298, 10.373], [4.84, 2.497, 2.128], [0.457, 1.258, 0.445], [6.122, 3.322, 8.284], [4.681, 7.603, 6.318], [4.629, 8.933, 3.701], [0.556, 8.009, 7.735], [2.525, 0.462, 2.591], [6.378, 0.732, 4.074], [5.5, 5.54, 10.092], [2.212, 4.756, 4.216], [9.621, 10.3, 6.548], [9.529, 6.098, 9.339], [6.439, 4.885, 2.167], [2.931, 5.436, 0.996], [3.013, 9.18, 8.687], [6.943, 9.175, 5.897], [2.962, 8.356, 1.384], [2.032, 7.818, 4.912], [8.218, 2.258, 6.147], [10.109, 5.251, 7.044], [7.35, 8.988, 2.244]], "Y": [[6.868, 8.546, 9.243], [7.177, 5.849, 7.244], [8.573, 2.2, 2.598], [4.908, 0.308, 7.196], [10.25, 9.039, 1.593], [8.928, 6.097, 3.837]]}}, "notes_on_the_results": {"known_limit": "Over the 6 cells of amorphous Si₅₁B₃₄Y₁₅ oxynitride with 51% N, 5 of the 85 B atoms have only two neighbours. The learned potential's fast quench often leaves such atoms, so boron's coordination here, and the properties that depend on it, needn't be a real glass's."}, "run_times": ["melt and quench on the learned potential PET-MAD-S 1.6 (with VASP's single points, to correct its pressure), 6 runs (98 to 103 atoms): 3,159 to 7,784 s each on 4 vCPUs (AMD EPYC, Intel Xeon).", "r²SCAN+rVV10 relaxation in VASP, 6 runs (98 to 103 atoms): 177 to 1,131 s each on 16 vCPUs (AMD EPYC, Intel Xeon).", "r²SCAN response to a field in VASP, 4 runs (98 to 103 atoms): 744 to 1,619 s each on 16 vCPUs (AMD EPYC, Intel Xeon).", "r²SCAN+rVV10 force constants in VASP, 4 runs (98 to 103 atoms): 338 to 786 s each on 16 vCPUs (AMD EPYC, Intel Xeon).", "r²SCAN+rVV10 elastic constants in VASP, 6 runs (98 to 103 atoms): 555 to 998 s each on 16 vCPUs (AMD EPYC, Intel Xeon).", "HSE06 levels in VASP, 4 runs (98 to 103 atoms): 126 to 215 s each on 16 vCPUs (AMD EPYC, Intel Xeon).", "r²SCAN optical spectrum in VASP, 4 runs (98 to 103 atoms): 472 to 733 s each on 16 vCPUs (AMD EPYC, Intel Xeon)."]}